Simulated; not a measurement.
{"series": "Capture at the levels of Zn_Ge in rutile GeO₂", "what_changes": "the charge", "about": "These values are gathered from the members' own records, and the series may have further members that aren't given here. A pair of members is compared in the methods that have both. The methods disagree on it if two put it in opposite orders, each by more than any stated margin, and it's otherwise too close to tell if one is within that margin. Signs are counted likewise. A percentage is null where the mean size is within the margin. Agreement between methods doesn't show that they're right.", "quantities": [{"quantity": "the level above the valence band, in eV", "methods_and_checks": ["DFT, in supercells of 120 to 224 sites, with the screened hybrid HSE06, r²SCAN with 1/ε∞ of exact exchange (DD-r²SCAN), the middle-range hybrid HISS and plain r²SCAN. Each has its own band edges and its own curves, along the line between the two charges' minima. A small v is a vacancy. HSE06's levels passed their lab check, missing 55 measured ones, mostly in Si, Ge and GaN, by 0.13 eV on average (10% of the gap), while HISS's and r²SCAN's failed it. HSE06's differences within a host missed by 0.14 eV, nearly their own mean size, its only three in oxides were about 0.4 eV too shallow, and no gate oxide or silicon nitride was checked."], "members": [{"member": "(+1/0)", "HSE06": 0.08, "DD-r²SCAN": 0.51, "HISS": 0.33}, {"member": "(-1/-2)", "HSE06": 0.99, "DD-r²SCAN": 1.46, "HISS": 1.28, "r²SCAN": 0.6}], "agreement": {"margin": 0.03, "all methods": {"on_each_member's_sign": {"disagree": 0}, "on_each_pair's_order": {"disagree": 0}}, "DD-r²SCAN against HSE06": {"on_each_member's_sign": {"disagree": 0}, "on_each_pair's_order": {"disagree": 0}, "mean_difference": 0.45, "mean_absolute_difference_as_percent_of_the_mean_size": 84.1, "mean_absolute_difference_in_changes_between_members_as_percent_of_their_mean_size": 4.4}, "HISS against HSE06": {"on_each_member's_sign": {"disagree": 0}, "on_each_pair's_order": {"disagree": 0}, "mean_difference": 0.27, "mean_absolute_difference_as_percent_of_the_mean_size": 50.5, "mean_absolute_difference_in_changes_between_members_as_percent_of_their_mean_size": 4.4}}}, {"quantity": "the mean of the two charges' relaxation energies, in eV", "methods_and_checks": ["DFT, in supercells of 120 to 224 sites, with the screened hybrid HSE06, r²SCAN with 1/ε∞ of exact exchange (DD-r²SCAN), the middle-range hybrid HISS and plain r²SCAN. Each has its own band edges and its own curves, along the line between the two charges' minima. A small v is a vacancy. These missed their lab check: 20 in HSE06, mostly in GaN, were too large by 0.17 eV on average (53% of their mean), as an offset and not a factor, though changes within a host were good to 28%."], "members": [{"member": "(+1/0)", "note": "HSE06's rests on an extended curve.", "HSE06": 0.67, "DD-r²SCAN": 0.73, "HISS": 0.77}, {"member": "(-1/-2)", "HSE06": 0.72, "DD-r²SCAN": 0.76, "HISS": 0.8, "r²SCAN": 0.59}], "agreement": {"margin": 0.03, "all methods": {"on_each_member's_sign": {"disagree": 0}, "on_each_pair's_order": {"agree": 0, "disagree": 0}}, "DD-r²SCAN against HSE06": {"on_each_member's_sign": {"disagree": 0}, "on_each_pair's_order": {"agree": 0, "disagree": 0}, "mean_difference": 0.05, "mean_absolute_difference_as_percent_of_the_mean_size": 7.2, "mean_absolute_difference_in_changes_between_members_as_percent_of_their_mean_size": 40.0}, "HISS against HSE06": {"on_each_member's_sign": {"disagree": 0}, "on_each_pair's_order": {"agree": 0, "disagree": 0}, "mean_difference": 0.09, "mean_absolute_difference_as_percent_of_the_mean_size": 12.9, "mean_absolute_difference_in_changes_between_members_as_percent_of_their_mean_size": 40.0}}}, {"quantity": "the classical barrier to capturing a hole, in eV, where the level is in the gap and the curves give one under 2.5", "methods_and_checks": ["DFT, in supercells of 120 to 224 sites, with the screened hybrid HSE06, r²SCAN with 1/ε∞ of exact exchange (DD-r²SCAN), the middle-range hybrid HISS and plain r²SCAN. Each has its own band edges and its own curves, along the line between the two charges' minima. A small v is a vacancy. These missed their lab check: half of 16 in HSE06 were 0.12 to 2.3 eV where the measured activation energy is under 0.09, so a high one doesn't show that the real capture is slow."], "members": [{"member": "(+1/0)", "DD-r²SCAN": 0.01, "HISS": 0.06}, {"member": "(-1/-2)", "note": "HSE06's and r²SCAN's rest on an extended curve.", "HSE06": 0.04, "r²SCAN": 0.0}]}]}